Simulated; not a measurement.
{"formula": "RhPd6Pt5", "space_group": "Immm", "property": "orbital make-up of the electronic states", "method": {"name": "r²SCAN, with Löwdin's projections of the states", "program": "our DFT code", "known_error": "In our tests on 61 crystals, our DFT code and VASP agreed within 0.05 eV on a centre and 1 point on a share nine times in ten, but another choice of orbitals often changes a share by 10 to 60% of itself, and typically moves a centre by 0.1 eV, or by 0.3 for an early metal's d and 0.7 for a metal's p."}, "notes": ["Our DFT code projects the states on free atoms' orbitals, made orthogonal by Löwdin's method, and our own script averages over energy, so counts and shares are approximate.", "A shell's centre is the mean energy of the middle 80% of its filled states, over all its element's atoms, and its marks are the means around their 10% and 90% points. Its count includes its share of the bonds, so a formally empty shell has one too.", "Energies are from the Fermi level, and states are counted down to −12 eV. A shell may have gaps between its marks, so its centre is a mean and needn't be a level. Weight in a distant band can pull a mark far out, and the centre too.", "Densities of states are of both spins, and are converged to about 5%, except beside narrow peaks and in dips. Those at the Fermi level are averaged over about 0.1 eV, so beside a steep edge they take in its tail.", "The rest of the states lies in shells that aren't named, such as most elements' outer s, or in no orbital, as between the atoms. Most metals' empty p shells aren't projected on, so their neighbours' counts and shares take in part of that weight.", "These states are calculated without spin–orbit coupling, which would split Pt 5d.", "The remaining notes are on the crystal's structure and ground state.", "The magnetic orders were compared without spin–orbit coupling, which is strong on Rh, and can change which is lowest.", "r²SCAN can give a metal moments that are too large, or that the real one lacks, and can choose the wrong order."], "values": {"filled_shells": {"Rh 4d": {"electrons_per_atom": 8.1, "centre_eV": -2.62, "lower_mark_eV": -5.2, "upper_mark_eV": -0.4}, "Pd 4d": {"electrons_per_atom": 9.2, "centre_eV": -2.88, "lower_mark_eV": -5.3, "upper_mark_eV": -0.6}, "Pt 5d": {"electrons_per_atom": 8.9, "centre_eV": -3.13, "lower_mark_eV": -5.5, "upper_mark_eV": -0.6}}, "states_at_the_fermi_level_per_eV_per_atom": 1.33, "mean_states_per_eV_per_atom_in_ranges_from_the_fermi_level": {"−1.5 to 0 eV": 1.5, "−0.3 to 0 eV": 1.53, "0 to 0.3 eV": 1.1, "0 to 1.5 eV": 0.57}, "shares_at_the_fermi_level_percent": {"Pd 4d": 44, "Pt 5d": 40, "Rh 4d": 11, "the rest": 5}, "states_at_the_fermi_level_per_eV_per_atom_of_its_element": {"Rh 4d": 1.77, "Pd 4d": 1.18, "Pt 5d": 1.27}}, "structure": {"cell": {"a": 3.898, "b": 7.898, "c": 11.705}, "sites": [["Rh", "2a", 0, 0, 0], ["Pd", "4h", 0, 0.2541, 0.5], ["Pd", "8l", 0, 0.2482, 0.1662], ["Pt", "2d", 0.5, 0, 0.5], ["Pt", "4i", 0, 0, 0.3349], ["Pt", "4j", 0.5, 0, 0.1657]], "relaxed_in": "r²SCAN", "starting_structure": "a calculated one from the Alexandria database"}, "ground_state": {"method": "r²SCAN", "program": "our DFT code", "energy_above_hull_meV_per_atom": 21, "magnetic_order": "ferromagnetic"}, "notes_on_the_results": {"notes": ["Within 1.5 eV of the Fermi level the density of states, per eV and atom and averaged over about 0.1 eV, is highest (1.74) at −0.40 eV. Within 1.5 eV of the Fermi level it is lowest (0.25) at +1.40 eV."]}, "run_times": {"this_property": ["Our DFT code, r²SCAN single point with density of states (12 atoms, 10×10×10 k-mesh, 19×19×19 k-mesh for the density of states, spin-polarised): 10 min on 16 vCPUs (Intel Xeon)."]}}